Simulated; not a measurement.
{"formula": "SrY2O4", "space_group": "Pnma", "property": "point defect", "of": {"defect": "N on O's site", "site": ["O", "4c", 0.2886, 0.25, 0.8249]}, "method": {"name": "r²SCAN supercell at one k-point, searched from several starting structures in PBEsol, relaxed in VASP, given its energies by single points in our DFT code, corrected for its size, and set against HSE06's band edges, with VASP's changes of energy in a larger supercell of 168 atoms", "program": "VASP 6.6.1 for the supercells' structures, with our DFT code for their energies, our DFT code for the band edges and the permittivity, and pydefect 0.10.1 for the correction", "known_error": "Twenty-four acceptors' levels were 0.26 eV from measured ones on average, and mostly too deep; formation energies were 0.5 eV off for Schottky and Frenkel pairs, nearly all in halides, and a like calculation of neutral oxygen vacancies was 0.8 eV off; those tests had no larger supercell, with which 21 acceptors' error fell from 0.22 to 0.16 eV. All those tests but the oxygen vacancies' had VASP's energies for the supercells, and not our DFT code's. The cells weren't relaxed again in our DFT code, which would usually change the energies only slightly. A capture's relaxation and emission peak are more sensitive to that."}, "notes": ["The remaining notes are on the crystal's structure and ground state.", "The gap in r²SCAN is typically 20 to 30% too narrow, by our tests."], "caution": "Some of these results are doubtful; see the notes after them.", "values": {"host_band_gap_eV": 5.31, "stable_charges": [3, 2, 0, -1], "further_charges_may_be_stable": true, "transition_levels": [{"charges": "+3/+2", "above_valence_band_eV": 1.11, "below_conduction_band_eV": 4.19}, {"charges": "+2/0", "above_valence_band_eV": 1.24, "below_conduction_band_eV": 4.06}, {"charges": "0/-1", "above_valence_band_eV": 2.15, "below_conduction_band_eV": 3.16}], "formation_energy_with_fermi_level_at_valence_band_top_eV": {"+3": -1.54, "+2": -0.43, "+1": 1.05, "0": 2.06, "-1": 4.2}, "formation_energy_with_fermi_level_in_mid_gap_eV": 1.55, "growth_for_these_energies": {"favours_the_defect": "most", "chemical_potentials_from_elements_at_0_K_eV": {"N": -1.03, "O": -4.55}, "in_equilibrium_with": ["N₂ gas at 1000 K and 1 bar", "solid SrO from the Materials Project", "solid YN from the Materials Project"]}, "unpaired_electrons": {"+3": 0, "+2": 1, "0": 1, "-1": 0}, "capture_of_a_carrier": {"charge_before": 0, "captures": "electron", "zero_phonon_line_eV": 3.16, "relaxation_energy_eV": null, "mean_phonon_energy_meV": null, "huang_rhys_factor": null, "classical_barrier_to_nonradiative_capture_eV": null, "emission_peak_if_radiative_eV": null, "emission_width_at_300_K_eV": null}}, "structure": {"cell": {"a": 10.072, "b": 3.409, "c": 11.92}, "sites": [["Sr", "4c", 0.2472, 0.25, 0.1496], ["Y", "4c", 0.0769, 0.25, 0.3879], ["Y", "4c", 0.0771, 0.25, 0.8895], ["O", "4c", 0.075, 0.25, 0.5773], ["O", "4c", 0.2886, 0.25, 0.8249], ["O", "4c", 0.3742, 0.25, 0.5199], ["O", "4c", 0.4853, 0.25, 0.2839]], "relaxed_in": "r²SCAN", "starting_structure": "a measured one from the Crystallography Open Database"}, "ground_state": {"method": "r²SCAN", "program": "our DFT code", "energy_above_hull_meV_per_atom": 0, "magnetic_order": "none"}, "notes_on_the_results": {"notes": ["Charges from +3 to −1 were calculated, in a supercell of 84 atoms whose images lie 10.1 Å apart. There, at one mean-value k-point, away from Γ, VASP relaxed 121 defect structures with PBEsol, and then, with r²SCAN, the best at each charge that the defect held. A relaxation stops, often at its first step in the second functional, once it is predicted to gain under 4 meV more in the first or 8 meV in the second, and that gain is counted. One that runs out of steps may have up to 50 meV left. The size correction (after Kumagai and Oba) uses a static permittivity of 17 to 22 by axis. Each of three sites of O had its own search through the charges. The numbers here are for the site O2, on which the defect costs least in r²SCAN, to within 0.05 eV, at a charge of 0. Of the four sites that O has, only three were calculated.", "Aligned by the mean electrostatic potential, HSE06's valence-band top lies 0.75 eV below r²SCAN's, and its conduction-band bottom 0.27 eV above r²SCAN's, whose gap is 4.29 eV with the supercell's settings. Unless it is said below, a deep level stays put while those edges move, so its depth changes by that edge's shift.", "The formation energies and levels are from single points in our DFT code with r²SCAN, at the same k-point, on the structures that VASP relaxed: the perfect cell's and the defect's at charges of +3, +2, +1, 0 and −1. The elements' energies are our DFT code's too, as the chemical potentials are. The structures, the spins, the orbitals that decide which states count, the changes in the larger supercell and the relaxation that follows a capture are VASP's. So are r²SCAN's own gap and band edges above. Any other structure's energy is VASP's, plus the two codes' difference at the nearest of those charges.", "With r²SCAN, VASP also relaxed the states that are stable or nearly so in a larger supercell, of 168 atoms whose images lie 14.4 Å apart, and corrected them likewise. That changed their energies by −0.16 eV at +3, +0.02 eV at +2, −0.05 eV at +1, −0.01 eV at 0 and −0.03 eV at −1. The results include those changes, while the structures, the relaxation that follows a capture and any other state's energy are the first cell's. Counting from the valence-band top, the first cell alone gave (+3/+2) at 0.93 eV; (+2/0) at 1.26 eV; (0/−1) at 2.17 eV. A still larger cell might move (+3/+2) by up to as much again, either way.", "The level (+2/0) takes more than one electron at once (negative U), and there the charge +1 lies 0.24 eV higher.", "At a charge of −1, it has 3 Y at 2.25 Å and 2 Sr at 2.67 Å, where O had 3 Y at 2.27 to 2.30 Å and 2 Sr at 2.72 Å. At a charge of 0, with one unpaired electron and 69% of the atoms' spin on one N, it has 3 Y at 2.30 to 2.39 Å and 2 Sr at 2.70 Å, where O had 3 Y at 2.27 to 2.30 Å and 2 Sr at 2.72 Å. At a charge of +2, with one unpaired electron and 83% of the atoms' spin on one N and one O, it has 1 O at 1.38 Å, 2 Y at 2.40 to 2.49 Å and 2 Sr at 2.70 Å, where O had 3 Y at 2.27 to 2.30 Å and 2 Sr at 2.72 Å (of which 1 Y is now 2.57 Å away), and lies 0.4 Å off the site, and one O atom has moved 1.5 Å towards the defect's site. At a charge of +3, it has 2 O at 1.47 Å and 1 Y at 2.35 Å, where O had 3 Y at 2.27 to 2.30 Å and 2 Sr at 2.72 Å (of which 2 Sr are now 4.23 to 5.03 Å away and 2 Y are now 2.50 to 3.47 Å away), and lies 2.2 Å off the site.", "At a charge of 0 the defect can capture an electron from the conduction-band bottom, which frees 3.16 eV. The energy that the atoms then give to phonons is too sensitive to the small forces that were left on the initial structure, so it isn't given, and nor is what follows from it. Any error in HSE06's gap passes into these energies.", "The levels on the other sites are only for information, and are from r²SCAN's energies in the first supercell, counted from HSE06's valence-band top. On O1 it costs 0.19 eV more in mid-gap, and has (+3/+2) at 1.38 eV; (+2/0) at 1.49 eV; (0/−1) at 2.37 eV, though that isn't settled. On O4 it costs 0.41 eV more in mid-gap, and has (+3/+2) at 1.29 eV; (+2/0) at 1.52 eV; (0/−1) at 2.42 eV. On O1 the levels aren't settled, since at a charge of +2 a run didn't finish or didn't settle. So a lower state on another site may have been missed.", "N₂ and O₂ are taken as no richer than at 1000 K and 1 bar, and all else is at 0 K. With the Fermi level less than 0.51 eV above the valence-band top, or less than 1.10 eV below the conduction-band bottom, its energy is below zero, so it would form until it had pushed the Fermi level back.", "No charge more positive than +3 was calculated, though it may reach one, so a level may be missing, and the formation energy too high. At a charge of +3 it has moved so far that it is really an interstitial beside a vacancy. Only the nearest neighbours are listed, so longer bonds may be left out. An element's sites are numbered in the order in which the structure lists them. HSE06 often makes so wide a gap too narrow, by a few tenths of an eV or, in the widest, by over 2 eV, so levels may lie further from one edge or both than is given, and one just inside the true gap may be missed. The edges' error also passes into the formation energies of charged states, and of those with a shallow or localised carrier."]}, "run_times": {"this_property": ["Our DFT code, r²SCAN single point (28 atoms, 24 k-points): 5 s on 16 vCPUs (AMD EPYC).", "Our DFT code, r²SCAN single point, 6 runs (84 atoms, 1 k-point): from 41 s (charged cell) to 5.0 min (spin-polarised, charged cell) on 4 vCPUs (Intel Xeon), summing to 12 min.", "Our DFT code, HSE06 single point with band energies (28 atoms, 12 k-points, bands at 5 k-points): 2.6 min on 16 vCPUs (AMD EPYC).", "Our DFT code, r²SCAN single point with band energies (28 atoms, 48 k-points, bands at 4 k-points): 25 s on 4 vCPUs (Intel Xeon 6975P-C).", "Our DFT code, r²SCAN DFPT Γ-point phonons, permittivity and Born charges with their ground state (28 atoms, 24 k-points, further k-points of its own for the field's response): 80 s on 16 vCPUs (AMD EPYC).", "pydefect, finite-size charge corrections, 130 runs: 2 to 5 s each on 4 vCPUs, summing to 6.2 min.", "Its runs, timed or not, include those on the perfect crystal, and any on an element, but not those behind its hull of competing phases."]}}